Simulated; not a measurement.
{"formula": "BiGaIr2S6", "space_group": "P2_1/m", "property": "Mössbauer parameters", "of": {"nucleus": "193Ir"}, "method": {"name": "r²SCAN", "program": "dft", "known_error": "These runs use's own PAW data, which differ from the ground state's."}, "notes": ["Spin–orbit coupling is left out, which can move the gradients at and beside Bi and Ir. In our tests it moved some heavy elements' by next to nothing, and Bi's in Bi₂Se₃ by over half."], "caution": "The crystal's structure or ground state is in some doubt; see the notes after the results.", "values": {"sites": {"Ir1": {"isomer_shift_mm_per_s": -0.89, "quadrupole_splitting_mm_per_s": 1.51, "Vzz_1e21_V_per_m2": 9.31, "asymmetry": 0.56, "Vzz_axis": "at 78° to its shortest bond (to S)"}, "Ir2": {"isomer_shift_mm_per_s": -0.69, "quadrupole_splitting_mm_per_s": 1.62, "Vzz_1e21_V_per_m2": 10.4, "asymmetry": 0.28, "Vzz_axis": "along a"}}, "mean_isomer_shift_mm_per_s": -0.79}, "structure": {"cell": {"a": 10.56, "b": 3.683, "c": 11.565, "beta": 116.24}, "sites": [["Bi", "2e", 0.0995, 0.25, 0.372], ["Ga", "2e", 0.6623, 0.25, 0.9211], ["Ir", "2e", 0.2516, 0.25, 0.7526], ["Ir", "2e", 0.4572, 0.25, 0.3532], ["S", "2e", 0.0499, 0.25, 0.7963], ["S", "2e", 0.2537, 0.25, 0.1446], ["S", "2e", 0.4587, 0.25, 0.7228], ["S", "2e", 0.6322, 0.25, 0.5699], ["S", "2e", 0.6399, 0.25, 0.107], ["S", "2e", 0.8554, 0.25, 0.3917]], "relaxed_in": "r²SCAN", "starting_structure": "a calculated one from the Open Quantum Materials Database"}, "ground_state": {"method": "r²SCAN", "program": "dft", "energy_above_hull_meV_per_atom": 28, "magnetic_order": "none"}, "notes_on_the_results": {"notes": ["The parameters are for atoms at rest. Velocities are for the γ ray of 73 keV. The splitting has the sign of eQVzz, for the ground level's tabulated quadrupole moment Q of +751 mb (Stone, IAEA, INDC(NDS)-0833, 2021). A site's number counts its element's sites in the structure's order.", "By Löwdin's projections in the DFT code, Ir1's d orbitals hold 7.84 electrons, and dxy + dx²−y² − (dxz + dyz)/2 − dz² is −0.06, with z along the axis of Vzz; Ir2's d orbitals hold 7.85 electrons, and dxy + dx²−y² − (dxz + dyz)/2 − dz² is −0.07, with z along the axis of Vzz. These counts move charge from anions to cations, so they compare only between sites with like neighbours, and to about 0.03 electron. A positive imbalance makes Vzz more positive, but uneven p orbitals, which aren't counted, often outweigh it.", "The isomer shift is against Ir metal, from the density at the nucleus by a straight line that is fitted to the measured shifts of 7 sites. So few sites make the known error itself unsure, and five of them are complex ions, which we calculated in salts of our own choice.", "The remaining notes are on the crystal's structure and ground state.", "Spin–orbit coupling narrows the gap in r²SCAN little, if at all. In our tests on such compounds of Pb, Bi or Po, that gap was typically 20 to 30% narrower than HSE06's, which may itself be too wide."]}, "run_times": {"this_property": ["r²SCAN single point with electric field gradients (20 atoms, 100 k-points): 42 s on 4 vCPUs (Intel Xeon).", "r²SCAN single point (20 atoms, 100 k-points): 19 s on 16 vCPUs (AMD EPYC).", "Together these used 7.9 vCPU-minutes."]}}